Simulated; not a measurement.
{"molecule": "LaCl3(PMe3)", "what": "The cross section and rate for the ionisation of trichloro(trimethylphosphine)lanthanum by electrons, with its polarisability, in the gas", "formula": "C3H9Cl3LaP", "ligands": {"PMe3": "trimethylphosphine"}, "about": "Each species is calculated as one molecule in vacuum, in its lowest form found. Molecules are chosen to fill series, and some have never been made.", "series": ["The ions of MCl3(PMe3), in the gas", "The ions of LaCl3L (L neutral), in the gas"], "method": {"structure": "The lowest form found of the neutral, a singlet, from starts that the learned potential OrbMol-v2 proposed. It was relaxed in ωB97X-D3(BJ), in PySCF.", "cross_section": "The binary-encounter-Bethe (BEB) model of Kim and Rudd (Phys. Rev. A 50, 3954), a formula with no fitted constant, on the binding and kinetic energies of Hartree–Fock orbitals from PySCF 2.15.1. Those are in def2-TZVP. The level with the largest share (96%) of the orbital that ωB97X-D3(BJ)'s ion lacks is moved to ωB97M-V's vertical ionisation energy, as is any that lies above that, and the others keep Hartree–Fock's energies, which are often too deep. The rates depend strongly on those levels, so they're rougher than the peak. It's the total over all the ions that a collision gives, but leaves out excitation followed by autoionisation. Orbitals of like energies are listed together. Atoms beyond Ne have that basis uncontracted, and SBKJC core potentials, after Huo and Kim (Chem. Phys. Lett. 319, 576). Ionisation from those cores is left out.", "on_G₀W₀'s_levels": "The same sum, on ωB97X-D3(BJ)'s orbitals in that basis, with their binding energies from PySCF's G₀W₀ (density-fitted, by analytic continuation), and with no level moved. Each estimates a band of the photoelectron spectrum, without spin–orbit coupling, though beyond about 20 eV a real band often breaks up into satellites. Levels that DFT puts deeper than 40 eV only keep DFT's energies, and are marked so. A level's make-up is Löwdin's, in the free atoms' orbitals.", "dipole_and_polarisability": "ωB97M-V without its VV10 term, in PySCF, with all electrons in x2c-TZVPPall and diffuse functions. The polarisability is the electronic part alone, from the dipole in small static fields."}, "checks_against_measurements": ["On 1 measured peak cross section of a transition metal's compound, BEB on Hartree–Fock's levels is off by 0.30 Å² (2.0%), but that is too few to judge. BEB on G₀W₀'s levels is off by 9.7%.", "The rates, and the cross sections away from the peak, aren't checked.", "On 23 measured first photoelectron bands of transition metals' compounds (mostly closed shells), G₀W₀ is off by a mean of 0.25 eV (2.6%) and at most 0.7 eV, which passes the limit of 5% that was set beforehand. Their deeper levels aren't checked.", "On 16 measured polarisabilities (of hydrides, halides, three metallocenes and OsO4), ωB97M-V is off by a mean of 0.31 Å³ (3.6%), which passes the limit of 6% that was set beforehand, as do its trends. It had no case like this one, so this counts as unchecked."], "vertical_ionisation_energy_eV": {"ωB97M-V": 9.66, "PBE0-D3(BJ)": 9.37, "r²SCAN-D4": 9.13, "B2GP-PLYP-D3(BJ)": 9.62}, "Hartree–Fock_orbitals_[binding_eV,kinetic_eV,electrons]": [[10.5, 22.2, 2, "moved to the ionisation energy"], [11.6, 23.2, 6], [11.8, 21.7, 6], [12.3, 22.5, 4], [12.6, 22.9, 2], [13.5, 29.0, 4], [15.3, 27.6, 2], [15.8, 26.3, 4], [16.6, 24.1, 4], [17.1, 22.6, 2], [20.3, 22.5, 2], [26.3, 33.6, 4], [26.4, 21.3, 4], [27.8, 16.4, 2], [28.4, 24.4, 2], [29.1, 22.4, 2], [29.9, 17.5, 4], [49.3, 17.0, 2], [306.1, 435.9, 6]], "BEB_cross_section_Å²": {"10 eV": 0.0588, "12 eV": 0.614, "15 eV": 4.0, "20 eV": 10.1, "30 eV": 18.3, "50 eV": 25.0, "70 eV": 26.2, "100 eV": 25.1, "200 eV": 19.4, "500 eV": 11.1, "1000 eV": 6.68}, "its_peak": {"eV": 70, "Å²": 26.2}, "BEB_rate_coefficient_for_Maxwellian_electrons_m³_per_s": {"kT = 2 eV": {"value": 5.7e-16, "with_the_methods'_highest_and_lowest_ionisation_energies": [5.7e-16, 6.5e-16]}, "kT = 3 eV": {"value": 5.1e-15, "with_the_methods'_highest_and_lowest_ionisation_energies": [5.1e-15, 5.5e-15]}, "kT = 5 eV": {"value": 3.5e-14, "with_the_methods'_highest_and_lowest_ionisation_energies": [3.5e-14, 3.7e-14]}, "kT = 10 eV": {"value": 1.8e-13, "with_the_methods'_highest_and_lowest_ionisation_energies": [1.8e-13, 1.9e-13]}}, "on_G₀W₀'s_levels": {"G₀W₀_levels_[binding_eV,kinetic_eV,electrons,make-up]": [[9.9, 22.6, 2, "42% P 3p, 20% Cl 3p"], [10.8, 23.5, 6, "98% Cl 3p"], [11.0, 21.9, 6, "85% Cl 3p"], [11.5, 22.6, 6, "86% Cl 3p"], [12.7, 29.6, 4, "61% C 2p"], [14.4, 28.3, 2, "59% C 2p, 39% H 1s"], [14.9, 26.7, 4, "60% C 2p, 35% H 1s"], [15.6, 24.3, 4, "58% C 2p, 29% H 1s"], [15.9, 22.6, 2, "56% C 2p, 29% H 1s"], [18.4, 23.5, 2, "39% C 2p, 26% P 3s"], [22.6, 18.9, 4, "75% Cl 3s"], [23.2, 15.0, 2, "87% Cl 3s"], [23.2, 34.4, 4, "52% C 2s, 35% H 1s"], [24.9, 25.0, 2, "39% C 2s, 22% H 1s"], [26.1, 22.9, 2, "90% La 5p"], [26.5, 20.1, 4, "77% La 5p"], [44.4, 17.2, 2, "98% La 5s", "DFT's"], [280.2, 435.5, 6, "99% C 1s", "DFT's"]], "BEB_cross_section_Å²": {"10 eV": 0.0155, "12 eV": 1.36, "15 eV": 5.56, "20 eV": 12.6, "30 eV": 21.9, "50 eV": 28.8, "70 eV": 29.7, "100 eV": 28.2, "200 eV": 21.5, "500 eV": 12.2, "1000 eV": 7.32}, "its_peak": {"eV": 66, "Å²": 29.7}, "BEB_rate_coefficient_for_Maxwellian_electrons_m³_per_s": {"kT = 2 eV": 8.2e-16, "kT = 3 eV": 7e-15, "kT = 5 eV": 4.5e-14, "kT = 10 eV": 2.2e-13}, "agreement": "Its first level, at 9.90 eV, is 3% above ωB97M-V's vertical ionisation energy. Its peak is 14% above that on Hartree–Fock's levels, and its rate at kT = 3 eV is 35% above theirs."}, "in_ωB97M-V": {"dipole_moment_D": 2.26, "mean_polarisability_Å³": 22.6}, "atoms_in_ωB97X-D3(BJ)_Å": "La 0.000 0.000 0.000; Cl 0.773 2.493 0.309; Cl -0.528 -0.873 -2.421; Cl 0.562 -1.750 1.876; C 3.976 0.086 0.516; P 2.785 -0.391 -0.769; C 3.274 0.569 -2.231; C 3.212 -2.108 -1.178; H 3.788 -0.514 1.418; H 3.825 1.146 0.766; H 5.013 -0.069 0.180; H 3.112 1.638 -2.024; H 2.635 0.280 -3.078; H 4.330 0.400 -2.490; H 4.270 -2.202 -1.468; H 2.573 -2.448 -2.006; H 3.012 -2.743 -0.303", "run_times": ["ωB97X-D3(BJ) relaxations of a neutral species, with its vibrations, and its single points in four functionals and with spin–orbit coupling, and its ions at that structure, its Hartree–Fock orbitals and its dipole in small fields, in PySCF (17 atoms): 1,995 s on 8 vCPUs (AMD EPYC).", "ωB97X-D3(BJ) single points of a neutral and its cation, with the neutral's Hartree–Fock orbitals and G0W0 levels, in PySCF (17 atoms): 274 s on 8 vCPUs (AMD EPYC)."]}